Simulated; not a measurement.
{"formula": "LaZnAsO", "space_group": "R-3m", "property": "phonon spectrum", "method": {"name": "harmonic phonons by finite displacements in r²SCAN", "program": "The DFT code for the forces and phonopy 4.13 for the interpolation, with our own scripts for the force constants and sums", "known_error": "In our tests of r²SCAN on insulators without moments, the highest optical frequency at Γ, without any longitudinal shift, was typically 1.3% from the measured one (91 crystals) and the entropy at 298 K 1.2% (62), with nine in ten within about 6 and 4%, but one soft polar mode was 30% too low."}, "notes": ["The force constants are from frozen waves at 4 distinct wavevectors, on a superlattice that is at least 8 Å across.", "The LO–TO splitting is from Born charges and ε∞ found by perturbation theory with r²SCAN.", "The optical frequencies at Γ are without the shift of the longitudinal modes.", "On a superlattice under 10 Å across the displacements may be off by 5% or more, since it has few of the long waves on which they rest.", "The sums over the modes are given whether or not the crystal survives to each temperature, and leave out anharmonicity and thermal expansion.", "An instability between the calculated wavevectors could be missed, as could a weak one to a uniform strain.", "The Debye temperature is that of a Debye spectrum with the same mean frequency, and can lie far from the usual one, which rests on the sound waves.", "The dispersion's lines are in the reciprocal axes of the conventional cell, and run from Γ up to the wave that doubles the primitive cell. A point with * is interpolated, which is least sure for the lowest branches, and can make a real mode imaginary. At ζ = 0 the longitudinal modes have their shift for that direction. On a superlattice under 10 Å across, a low mode with * can be off by half or more, as one was in our test of HfVGe.", "Wavevectors q are in the reciprocal axes of the conventional cell.", "The remaining notes are on the crystal's structure and ground state.", "The gap in r²SCAN is typically 20 to 30% too narrow, by our tests."], "caution": "The crystal's structure or ground state is in some doubt; see the notes after the results.", "structure": {"cell": {"a": 4.102, "c": 32.097}, "sites": [["La", "6c", 0, 0, 0.1196], ["Zn", "6c", 0, 0, 0.3044], ["As", "6c", 0, 0, 0.3857], ["O", "6c", 0, 0, 0.1941]], "relaxed_in": "r²SCAN", "starting_structure": "a calculated one from the Alexandria database"}, "values": {"has_imaginary_modes": false, "highest_frequency_cm-1": 525, "optical_frequencies_at_gamma_cm-1": [57, 57, 78, 78, 103, 103, 116, 126, 166, 176, 203, 203, 212, 212, 215, 268, 268, 326, 326, 380, 408], "highest_longitudinal_frequency_at_gamma_cm-1": 525, "frequencies_at_zone_boundary_cm-1": {"q = (0, 0, 3/2)": [29, 29, 48, 48, 74, 79, 79, 79, 103, 103, 126, 190, 200, 203, 203, 212, 212, 220, 270, 270, 325, 325, 380, 525], "q = (0, 1/2, 1)": [69, 81, 88, 91, 104, 104, 117, 120, 129, 139, 167, 187, 191, 200, 205, 210, 212, 214, 229, 290, 297, 335, 419, 445], "q = (1/2, 0, 1/2)": [71, 81, 86, 97, 100, 105, 116, 117, 126, 139, 172, 179, 189, 205, 207, 209, 210, 214, 229, 288, 298, 335, 415, 449]}, "dispersion_cm-1": {"(ζ, 0, 0)": {"ζ = 0": [0, 0, 0, 57, 57, 78, 81, 103, 103, 116, 126, 166, 176, 203, 211, 211, 215, 217, 268, 326, 326, 354, 380, 408], "ζ = 3/8*": [70, 77, 84, 92, 93, 105, 114, 114, 126, 144, 160, 174, 185, 192, 205, 213, 214, 218, 234, 285, 301, 334, 414, 444], "ζ = 3/4*": [59, 64, 76, 80, 81, 101, 109, 111, 119, 121, 146, 168, 182, 186, 204, 213, 216, 222, 250, 289, 309, 330, 413, 432], "ζ = 9/8*": [41, 45, 56, 63, 75, 80, 89, 98, 104, 119, 122, 175, 185, 196, 203, 212, 212, 218, 264, 303, 317, 326, 400, 454], "ζ = 3/2": [69, 81, 88, 91, 104, 104, 117, 120, 129, 139, 167, 187, 191, 200, 205, 210, 212, 214, 229, 290, 297, 335, 419, 445]}, "(ζ, ζ, 0)": {"ζ = 0": [0, 0, 0, 57, 57, 78, 81, 103, 103, 116, 126, 166, 176, 203, 211, 211, 215, 217, 268, 326, 326, 354, 380, 408], "ζ = 1/6*": [66, 75, 85, 87, 92, 99, 107, 115, 117, 126, 156, 168, 180, 184, 207, 213, 214, 221, 256, 285, 292, 341, 418, 426], "ζ = 1/4*": [86, 87, 99, 100, 103, 110, 115, 123, 127, 148, 163, 167, 184, 191, 205, 210, 213, 219, 260, 274, 284, 364, 420, 423], "ζ = 1/3*": [93, 93, 99, 102, 107, 120, 121, 123, 142, 156, 163, 163, 190, 192, 199, 199, 216, 222, 267, 269, 285, 388, 411, 413], "ζ = 1/2": [69, 81, 88, 91, 104, 104, 117, 120, 129, 139, 167, 187, 191, 200, 205, 210, 212, 214, 229, 290, 297, 335, 419, 445]}, "(0, 0, ζ)": {"ζ = 0": [0, 0, 0, 57, 57, 78, 78, 103, 103, 126, 126, 166, 203, 203, 211, 211, 215, 216, 268, 268, 326, 326, 380, 525], "ζ = 3/8*": [10, 10, 20, 56, 56, 79, 79, 103, 103, 120, 127, 170, 203, 203, 211, 211, 212, 218, 268, 268, 326, 326, 380, 525], "ζ = 3/4*": [19, 19, 39, 53, 53, 79, 79, 103, 103, 108, 127, 178, 203, 203, 208, 212, 212, 219, 269, 269, 325, 325, 380, 525], "ζ = 9/8*": [26, 26, 50, 50, 58, 79, 79, 93, 103, 103, 127, 185, 203, 203, 204, 212, 212, 220, 269, 269, 325, 325, 380, 525], "ζ = 3/2": [29, 29, 48, 48, 74, 79, 79, 79, 103, 103, 126, 190, 200, 203, 203, 212, 212, 220, 270, 270, 325, 325, 380, 525]}}, "density_of_states": {"bin_width_cm-1": 40, "percent_of_modes": [1, 7, 26, 10, 15, 18, 4, 7, 4, 1, 7, 1, 0, 0]}, "mean_frequency_cm-1": 190, "mean_frequency_by_element_cm-1": {"La": 130, "Zn": 138, "As": 165, "O": 329}, "debye_temperature_of_the_mean_frequency_K": 365, "widest_gap_cm-1": 0, "zero_point_energy_meV_per_atom": 35.4, "vibrational_free_energy_meV_per_atom": {"50 K": 35, "100 K": 32, "200 K": 14, "298 K": -14, "600 K": -142, "1000 K": -371}, "vibrational_entropy_J_per_K_mol_atoms": {"50 K": 3.1, "100 K": 10.4, "200 K": 22.9, "298 K": 31.7, "600 K": 48.3, "1000 K": 60.9}, "isochoric_heat_capacity_J_per_K_mol_atoms": {"50 K": 6.7, "100 K": 14.6, "200 K": 20.9, "298 K": 22.9, "600 K": 24.4, "1000 K": 24.7}, "isochoric_specific_heat_at_298_K_J_per_g_K": 0.31, "mean_on_site_force_constant_N_per_m": {"La": 162, "Zn": 85, "As": 135, "O": 108}, "rms_displacement_along_one_axis_at_298_K_Å": {"La": 0.072, "Zn": 0.1, "As": 0.082, "O": 0.087}, "rms_displacement_along_one_axis_at_0_K_Å": {"La": 0.033, "Zn": 0.047, "As": 0.04, "O": 0.06}, "rms_displacement_by_axis_at_298_K_Å": {"La": {"c": 0.072, "perpendicular to c": 0.072}, "Zn": {"c": 0.103, "perpendicular to c": 0.098}, "As": {"c": 0.079, "perpendicular to c": 0.084}, "O": {"c": 0.083, "perpendicular to c": 0.088}}}, "ground_state": {"method": "r²SCAN", "program": "dft", "energy_above_hull_meV_per_atom": 27, "magnetic_order": "none"}, "notes_on_the_results": {"notes": ["The zone's boundary is listed only where a wave doubles the cell. The softest mode there has 56% of its kinetic energy on La, 22% on As and 16% on Zn, and moves the atoms mostly perpendicular to c.", "The spectrum has no gap wider than 6 cm⁻¹.", "The remaining notes are on the crystal's structure and ground state.", "The crystal lies 27 meV per atom above another structure of this formula, one from the Materials Project in space group P4/nmm."]}, "run_times": {"this_property": ["r²SCAN single point, 9 runs (8 atoms, 200 k-points): 14 to 52 s each on 4 vCPUs, summing to 5.5 min.", "r²SCAN single point, 20 runs (16 atoms, 100 k-points): 12 to 42 s each on 16 vCPUs, summing to 6.4 min.", "r²SCAN DFPT permittivity and Born charges with their ground state (8 atoms, 169 k-points, further k-points of its own for the field's response): 18 s on 16 vCPUs (AMD EPYC).", "phonopy, phonon spectrum and thermal properties from given force constants (8 atoms): 2 s on 4 vCPUs (Intel Xeon).", "phonopy, phonon density of states from given force constants (8 atoms): 4 s on 4 vCPUs (Intel Xeon).", "phonopy, phonon dispersion from given force constants (8 atoms): 3 s on 4 vCPUs (Intel Xeon).", "Together these used 2.2 vCPU-hours."]}}